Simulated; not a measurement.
{"formula": "Cd2RhF8", "space_group": "C2/m", "property": "magnetic ground state among collinear orders", "method": {"name": "r²SCAN", "program": "dft", "known_error": "On insulators without a U in our tests, it told rightly whether a magnet has a net moment or is an antiferromagnet in 124 of 135, missed measured ordered moments by 0.4 μB on average, and gave an order to 9 of 22 that really have none. Its competing phases and elements may have used any of our builds. Put on one zero, their energies agreed within 0.13 meV per atom in nine of ten, but about one magnetic run in fifty ended in another state."}, "notes": ["The moments are spins alone, and a site's is that within a sphere whose radius is about 0.4 of its atom's shortest bond. That holds only a third to three quarters of a 4d or 5d ion's spin.", "A label such as F1 counts that element's sites, in the structure's order."], "caution": "Some of these results are doubtful; see the notes after them.", "values": {"magnetic_order": "ferromagnetic", "kind_of_order_is_decided_in_this_method": false, "net_moment_μB_per_formula_unit": 1.0, "magnetisation_T": 0.081, "site_moments_μB": {"Rh": 0.56, "F1": 0.09, "F3": [0.05, -0.01]}, "list_of_orders_from_another_structure_or_filling": [{"order": "spins opposed in all of the Rh–Rh pairs at 4.50 Å and half at 5.92 Å", "energy_meV_per_magnetic_atom": -4.5}, {"order": "spins opposed in none of the Rh–Rh pairs at 4.50 Å and half at 5.92 Å", "energy_meV_per_magnetic_atom": -4.1}, {"order": "parallel spins", "energy_meV_per_magnetic_atom": 0}, {"order": "spins opposed in none of the Rh–Rh pairs at 4.50 Å and all at 5.92 Å", "energy_meV_per_magnetic_atom": 0.5}]}, "structure": {"cell": {"a": 9.403, "b": 7.197, "c": 4.488, "beta": 109.19}, "sites": [["Cd", "4i", 0.3441, 0, 0.6417], ["Rh", "2a", 0, 0, 0], ["F", "4i", 0.1226, 0, 0.7444], ["F", "4i", 0.4077, 0, 0.1929], ["F", "8j", 0.1372, 0.1819, 0.2601]], "relaxed_in": "r²SCAN", "starting_structure": "a calculated one from the Alexandria database"}, "ground_state": {"method": "r²SCAN", "program": "dft", "energy_above_hull_meV_per_atom": 9}, "notes_on_the_results": {"notes": ["By their coarse meshes of k-points, the list's energies can be several meV off.", "The runs in the list of orders had another structure, spin state or filling of the orbitals than the ground state, so their energies don't measure the coupling of its spins.", "The magnetic order is undecided, since the lowest states are too close to rank with confidence. One of them has opposed spins and no net moment, and the values are for another.", "This is the lowest state found from seven collinear starts. The list's distances and energies, per Rh, are from rougher runs with fewer k-points, on the structure to which parallel spins first relaxed. With the two compared states relaxed and with the full k-points, the best other state (spins opposed in none of the pairs at 4.50 Å and half at 5.92 Å) lies within 0.1 meV per Rh of it. The list leaves out further states, from +0.6 up.", "Parallel spins gain 40 meV per Rh by a distortion that changes the crystal's symmetry, to which an opposed order led, and the comparison allows for that.", "A distortion to a lower symmetry strains the crystal by up to 1.2% and shifts atoms by up to 0.06 Å, which is averaged out in the structure that is given. Before that averaging, Rh has 6 F (2 at 1.88, 2 at 1.91 and 2 at 1.96 Å).", "Without a U, the gap in r²SCAN of a compound with moments on an open d shell can be several times too narrow.", "The ground state leaves out spin–orbit coupling, which is strong on Rh, and can change or remove the moments, and with them the order and any gap."]}}